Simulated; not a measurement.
{"formula": "CeAuIn", "space_group": "P-62m", "property": "a calculation that gave no result", "of": {"calculation": "a slab", "settings": {"faces": 3, "most_electrons": 2100, "hybrid_electrons": 1200, "states": true, "thickness": 12, "hybrid": false}, "face": "(1 1 -2 1)", "cut": "2 of 2"}, "method": {"name": "a slab, for the crystal as relaxed in r²SCAN", "program": "dft"}, "notes": ["The remaining notes are on the crystal's structure and ground state.", "r²SCAN leaves the 4f electron of trivalent Ce at the Fermi level, which can make an insulator a metal. A partly filled 4f shell has several states in r²SCAN, and a calculation can end in one that is up to 0.1 eV per atom above the lowest.", "r²SCAN can give a metal moments that are too large, or that the real one lacks, and can choose the wrong order."], "caution": "The crystal's structure or ground state is in some doubt; see the notes after the results.", "structure": {"cell": {"a": 7.766, "c": 4.269}, "sites": [["Ce", "3f", 0.4146, 0, 0], ["Au", "1a", 0, 0, 0], ["Au", "2d", "1/3", "2/3", 0.5], ["In", "3g", 0.7523, 0, 0.5]], "relaxed_in": "r²SCAN", "starting_structure": "a measured one from the Crystallography Open Database"}, "ground_state": {"method": "r²SCAN", "program": "dft", "energy_above_hull_meV_per_atom": 0, "magnetic_order": "ferromagnetic", "kind_of_order_is_decided_in_this_method": false}, "notes_on_the_results": {"notes": ["The slab of (1 1 -2 1) gave no values. A run needed more time or memory than it was given.", "The remaining notes are on the crystal's structure and ground state.", "One compound that might be among its lowest competing phases, Ce₂Au₃In₅ (space group Pnma, with 80 atoms in its primitive cell), went uncalculated, so the energy above the hull may be too low.", "The magnetic order is undecided, since the lowest states are too close to rank with confidence.", "The magnetic order is in doubt, since the runs that ranked the orders may have filled the orbitals differently."]}, "run_times": {"this_calculation": ["The learned potential PET-OMat, first guess at the structure, which DFT may not use (9 atoms): 8 s on 4 vCPUs (AMD EPYC).", "The learned potential PET-OMat, screening and relaxations of candidate slabs, 3 runs (at most 96 atoms): from 33 s (1 face) to 3.5 min (11 faces) on 16 vCPUs, summing to 4.7 min.", "r²SCAN relaxation in a fixed cell, with its SCF unconverged, 5 runs (spin-polarised, cell with vacuum): from 7.1 min (27 atoms, 25 k-points) to 88 min (36 atoms, 25 k-points) on 16 vCPUs, summing to 3.4 h.", "r²SCAN relaxation in a fixed cell, with its SCF unconverged, 2 runs (72 atoms, 15 k-points, spin-polarised, cell with vacuum): 2.7 to 3.7 h each on 32 vCPUs (AMD EPYC).", "r²SCAN relaxation in a fixed cell (36 atoms, 25 k-points, spin-polarised, cell with vacuum, 6 steps): 3.8 h on 32 vCPUs (AMD EPYC).", "r²SCAN relaxation in a fixed cell, 2 runs (spin-polarised, cell with vacuum, 4 steps): 49 min (18 atoms, 45 k-points) and 55 min (27 atoms, 25 k-points) on 16 vCPUs (AMD EPYC).", "r²SCAN single point, with its SCF unconverged, 3 runs (spin-polarised): from 16 min (18 atoms, 91 k-points, cell with vacuum) to 1.7 h (36 atoms, 49 k-points, cell with vacuum) on 16 vCPUs (AMD EPYC), summing to 2.3 h.", "r²SCAN single point, 3 runs (spin-polarised): from 24 min (9 atoms, 1,127 k-points) to 3.4 h (36 atoms, 49 k-points, cell with vacuum) on 32 vCPUs, summing to 4.3 h.", "r²SCAN single point, 3 runs (spin-polarised): from 2.4 min (9 atoms, 784 k-points) to 71 min (27 atoms, 49 k-points, cell with vacuum) on 16 vCPUs (AMD EPYC), summing to 85 min.", "r²SCAN relaxation in a fixed cell, out of memory, 2 runs (spin-polarised, cell with vacuum): 4 s (72 atoms, 15 k-points) and 4 s (36 atoms, 25 k-points) on 32 vCPUs.", "Together these used 605 vCPU-hours."]}}